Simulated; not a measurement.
{"material": "amorphous SiO₂/largely crystalline HfO₂ with an oxide layer of 75% Pr and 25% Sc", "family": "dipole layers between amorphous silica and largely crystalline hafnia", "design": {"dopant": "Pr", "codopant": "Sc", "share": 25}, "added_cations_1e14_per_cm2": {"Pr": 5.44, "Sc": 1.81}, "method": "Learned potentials made this structure. NEP89 quenched the two films, and PET-MAD relaxed them, and then, with every mass set to 25 u, melted the middle of the stack at 5000 K, held it at 3200 K for 4.5 ps, cooled it to 1400 K in 9 ps and then to 100 K, and relaxed it. r²SCAN in our DFT code at 500 eV (PAW, Γ point, dipole correction) then relaxed it for up to 12 steps, towards 0.12 eV/Å. Atoms tagged 0 stayed where the potentials put them, and those tagged 2 moved as one body. The undoped stacks' and crystalline oxides' values were calculated beforehand in our DFT code, with the same PAW files. A threshold shift is the vacuum step of a blank, which is the same stack with a layer of HfO₂, less this stack's. The learned potential is poor for open 4f shells, so it melted La in place of Pr, and only the DFT relaxation tells the two apart. There Pr is trivalent, with its 4f electrons held in the core, so their levels are left out of the gap.", "check_against_measurements": "This method missed its check: for six elements, differences between mean shifts were 0.32 V off, where 0.25 was allowed and predicting no change gives 0.44. That supports a large change's direction, and not its size. The other quantities are unchecked. No measured shift was compared for Pr. Measured with Sc alone, in other stacks: −0.05 V for a whole film of its oxide, with fixed charge taken out (Adachi et al., ECS Transactions 11(4), 157, 2007).", "limits": "There is no silicon channel, gate metal or fixed charge, and the layer was put at the interface by hand. The potentials have no explicit long-range electrostatics. PET-MAD's energies favour large dipoles more than r²SCAN's do, so it probably exaggerates differences between layers. The slab's free faces can set its gap. The melt's height is fixed by an assumed volume for each oxide, which the added thickness mostly repeats.", "note": "This is one small glass. Its step scatters from glass to glass by 0.6 to 1.2 V, depending on the layer, so only the mean of many is a prediction. A state's shares are as our DFT code divides it among the atoms, and another division would give other shares.", "caution": "Some of these results are doubtful; see the notes after them.", "zero_of_the_shifts": "The blank only adds HfO₂ to HfO₂, which should shift nothing, yet its vacuum step lies 0.26 ± 0.05 V from that of the stack with no layer, for an unknown cause. So the zero of these shifts is unsure by about that much, and those from the blank were mostly more negative than the measured ones.", "threshold_shift_of_all_cells_V": {"mean": -0.651, "standard_error": 0.072, "cells": 128, "mean_from_the_stack_with_no_layer": -0.387}, "r2SCAN": {"vacuum_step_hafnia_less_silica_eV": -1.388, "slab_gap_eV": 3.643, "highest_filled_state_shares": {"O": 0.95, "Si": 0.03, "Hf": 0.0, "Sc": 0.0, "Pr": 0.02}, "lowest_empty_state_shares": {"O": 0.39, "Si": 0.0, "Hf": 0.59, "Sc": 0.01, "Pr": 0.0}, "threshold_shift_V": -0.001, "largest_force_left_eV_per_angstrom": 0.093, "dopants": {"Pr": {"effective_coordination_number": 5.43, "oxygen_bond_angstrom": 2.405, "share_of_its_oxygens_on_Si": 0.59, "share_of_its_oxygens_on_Hf": 0.41}, "Sc": {"effective_coordination_number": 5.0, "oxygen_bond_angstrom": 2.072, "share_of_its_oxygens_on_Si": 0.5, "share_of_its_oxygens_on_Hf": 0.5}}, "Si_O_Si_bridges": 40, "oxygens_on_one_Si": 16, "O_O_bonds": 0}, "structure_from_the_learned_potentials": {"cell_angstrom": [10.5, 10.5, 29.0], "elements": "O O O Si O O Si Si O O O O O O Si O O Si Si O O O Si O O Si Si Si Si O O O Si Si O O O O O O O O O Si O Si O O O O O O Si Si Si O Si O Si O Si O O Si O Si Si O O O O O O O Hf O O O Hf O O O Hf O O O O Hf Hf Hf O Hf Hf Hf O Hf Hf O Hf O Hf Hf O O O Hf Hf O O O O O Hf O O O Hf O O O Hf Hf O Hf O Hf Hf O O O O O O O O O Hf O O O O O O O Sc Sc O O O O O O O O Pr O O O Pr Pr Pr O Pr Pr", "tags": "00101011101100111000011000001111010101111000110011001100011111110000110021212221121112122211212111211121221221111212221222212111111222112222121211111111111111111111", "positions_angstrom": [[1.993, 1.491, 8.755], [4.124, 2.274, 7.358], [7.249, 1.532, 14.119], [9.264, 4.665, 5.834], [5.118, 0.672, 12.516], [5.684, 2.677, 5.326], [4.616, 10.122, 9.444], [3.32, 5.784, 11.93], [8.571, 9.144, 10.136], [8.797, 4.752, 7.388], [6.301, 0.427, 16.346], [0.518, 5.857, 9.699], [2.145, 7.383, 7.818], [10.11, 0.345, 8.51], [5.14, 4.168, 10.066], [6.96, 7.764, 11.814], [3.736, 3.648, 9.412], [0.971, 0.713, 7.747], [4.201, 2.12, 5.752], [4.209, 0.537, 5.39], [8.827, 8.846, 5.843], [3.386, 9.285, 10.018], [8.685, 10.372, 9.064], [0.707, 1.694, 6.465], [6.186, 9.282, 5.823], [2.077, 8.446, 6.585], [9.853, 7.606, 6.153], [4.667, 9.713, 6.211], [4.588, 1.815, 11.549], [3.048, 7.37, 11.682], [8.78, 3.587, 9.67], [6.429, 4.446, 9.064], [0.854, 7.152, 8.783], [9.097, 2.281, 10.549], [7.365, 2.613, 7.457], [4.628, 5.425, 10.977], [4.688, 10.034, 7.799], [5.992, 9.529, 10.086], [0.359, 7.024, 12.227], [1.063, 8.31, 9.915], [1.664, 9.617, 12.131], [10.065, 7.369, 7.779], [2.804, 2.816, 5.179], [7.881, 3.848, 8.375], [3.31, 2.451, 12.335], [8.266, 0.956, 13.001], [1.689, 9.894, 7.19], [1.978, 3.761, 7.456], [8.14, 1.144, 9.886], [3.562, 5.442, 13.51], [3.549, 8.567, 5.91], [7.71, 10.076, 7.846], [2.255, 8.631, 10.984], [0.469, 5.656, 11.361], [2.926, 2.761, 8.325], [8.186, 3.61, 5.16], [1.425, 3.113, 6.071], [8.721, 8.675, 16.038], [2.551, 9.763, 15.546], [9.682, 0.373, 13.439], [6.897, 7.479, 13.43], [9.795, 4.699, 11.904], [5.643, 3.062, 11.194], [7.216, 9.169, 11.054], [9.304, 6.249, 5.417], [7.235, 2.443, 5.835], [7.643, 9.903, 6.236], [7.726, 0.898, 5.544], [4.41, 1.123, 10.053], [1.95, 4.964, 11.603], [0.268, 4.088, 5.5], [0.856, 7.983, 5.602], [8.46, 4.788, 23.787], [5.922, 6.513, 16.927], [1.916, 3.035, 23.411], [7.932, 4.25, 15.242], [8.458, 1.289, 23.783], [0.444, 10.036, 22.026], [9.831, 8.286, 22.312], [4.989, 8.418, 20.172], [3.026, 9.78, 17.106], [0.442, 3.038, 22.024], [3.351, 9.206, 19.079], [3.743, 7.29, 18.214], [9.623, 4.518, 20.138], [3.167, 10.043, 21.828], [10.41, 6.354, 17.958], [1.916, 10.036, 23.413], [1.917, 6.535, 23.407], [7.167, 6.536, 23.415], [7.874, 0.778, 19.061], [9.052, 2.685, 19.316], [4.583, 8.288, 22.309], [0.332, 9.938, 19.538], [3.211, 8.288, 23.779], [6.472, 10.143, 19.92], [5.675, 3.186, 19.582], [7.061, 8.796, 18.487], [7.163, 3.035, 23.412], [6.125, 6.099, 13.757], [2.093, 2.562, 18.851], [0.29, 1.544, 16.248], [0.768, 1.287, 23.839], [2.591, 5.464, 16.348], [3.211, 4.785, 23.778], [9.83, 1.286, 22.312], [8.115, 10.111, 17.206], [6.019, 8.29, 23.84], [5.692, 3.035, 22.021], [2.13, 0.501, 19.408], [10.187, 10.327, 17.75], [10.118, 1.286, 20.251], [4.392, 1.069, 16.972], [3.169, 6.538, 21.823], [0.117, 1.941, 10.711], [5.695, 6.538, 22.025], [4.578, 1.285, 22.312], [0.77, 4.789, 23.837], [7.258, 3.256, 18.404], [8.418, 10.036, 21.828], [7.166, 10.036, 23.412], [9.828, 4.787, 22.312], [8.461, 8.286, 23.785], [1.971, 6.174, 18.079], [0.77, 8.284, 23.838], [9.359, 6.452, 19.65], [5.712, 6.839, 18.887], [1.116, 10.449, 15.264], [6.027, 8.597, 14.242], [0.132, 2.704, 18.059], [3.775, 0.259, 15.022], [8.417, 6.536, 21.829], [0.445, 6.536, 22.018], [6.018, 4.786, 23.836], [4.147, 2.595, 18.494], [4.939, 10.432, 18.56], [4.582, 4.786, 22.307], [6.017, 1.286, 23.838], [3.164, 3.032, 21.824], [3.209, 1.288, 23.787], [5.173, 5.08, 19.921], [8.414, 3.04, 21.828], [9.657, 8.379, 20.207], [5.697, 10.037, 22.019], [5.722, 0.079, 14.222], [7.122, 2.577, 15.935], [7.664, 6.218, 18.825], [2.326, 1.984, 16.921], [8.784, 1.491, 16.383], [7.492, 10.195, 12.309], [2.097, 4.537, 19.105], [5.034, 2.69, 15.85], [2.421, 8.297, 14.933], [8.433, 2.308, 12.071], [2.999, 3.569, 14.85], [5.537, 1.376, 20.413], [0.857, 2.649, 14.701], [8.42, 7.109, 13.887], [1.244, 1.413, 12.515], [7.84, 4.567, 12.968], [8.161, 6.429, 16.35], [1.577, 8.304, 19.191], [4.302, 6.88, 15.252], [0.0, 8.546, 13.765]]}, "structure_after_r2SCAN": {"cell_angstrom": [10.5, 10.5, 29.0], "elements": "O O O Si O O Si Si O O O O O O Si O O Si Si O O O Si O O Si Si Si Si O O O Si Si O O O O O O O O O Si O Si O O O O O O Si Si Si O Si O Si O Si O O Si O Si Si O O O O O O O Hf O O O Hf O O O Hf O O O O Hf Hf Hf O Hf Hf Hf O Hf Hf O Hf O Hf Hf O O O Hf Hf O O O O O Hf O O O Hf O O O Hf Hf O Hf O Hf Hf O O O O O O O O O Hf O O O O O O O Sc Sc O O O O O O O O Pr O O O Pr Pr Pr O Pr Pr", "tags": "00101011101100111000011000001111010101111000110011001100011111110000110021212221121112122211212111211121221221111212221222212111111222112222121211111111111111111111", "positions_angstrom": [[1.993, 1.491, 8.755], [4.124, 2.274, 7.358], [7.546, 1.404, 14.076], [9.264, 4.665, 5.834], [5.449, 0.676, 12.434], [5.684, 2.677, 5.326], [4.69, 10.082, 9.438], [3.426, 5.73, 11.862], [8.65, 9.097, 10.066], [8.797, 4.752, 7.388], [6.708, 0.196, 16.194], [0.568, 5.827, 9.657], [2.145, 7.383, 7.818], [10.11, 0.345, 8.51], [5.193, 4.157, 10.012], [7.112, 7.653, 11.716], [3.771, 3.605, 9.42], [0.971, 0.713, 7.747], [4.201, 2.12, 5.752], [4.209, 0.537, 5.39], [8.827, 8.846, 5.843], [3.456, 9.23, 9.971], [8.698, 10.359, 9.046], [0.707, 1.694, 6.465], [6.186, 9.282, 5.823], [2.077, 8.446, 6.585], [9.853, 7.606, 6.153], [4.667, 9.713, 6.211], [4.787, 1.777, 11.517], [3.157, 7.315, 11.622], [8.756, 3.584, 9.684], [6.443, 4.476, 8.991], [0.854, 7.152, 8.783], [9.179, 2.26, 10.486], [7.365, 2.613, 7.457], [4.72, 5.426, 10.893], [4.688, 10.034, 7.799], [6.067, 9.492, 10.101], [0.534, 6.92, 12.173], [1.099, 8.303, 9.913], [1.818, 9.567, 12.101], [10.065, 7.369, 7.779], [2.804, 2.816, 5.179], [7.881, 3.848, 8.375], [3.526, 2.364, 12.371], [8.518, 0.842, 12.929], [1.689, 9.894, 7.19], [1.978, 3.761, 7.456], [8.173, 1.122, 9.887], [3.712, 5.341, 13.419], [3.549, 8.567, 5.91], [7.71, 10.076, 7.846], [2.345, 8.562, 10.942], [0.599, 5.57, 11.306], [2.926, 2.761, 8.325], [8.186, 3.61, 5.16], [1.425, 3.113, 6.071], [9.258, 8.514, 15.749], [2.932, 9.564, 15.363], [9.956, 0.286, 13.329], [7.109, 7.285, 13.31], [9.968, 4.567, 11.838], [5.766, 3.062, 11.12], [7.325, 9.084, 11.011], [9.304, 6.249, 5.417], [7.235, 2.443, 5.835], [7.643, 9.903, 6.236], [7.726, 0.898, 5.544], [4.478, 1.079, 10.054], [2.09, 4.886, 11.488], [0.268, 4.088, 5.5], [0.856, 7.983, 5.602], [9.143, 4.508, 23.539], [6.388, 6.237, 16.699], [2.599, 2.755, 23.163], [8.302, 4.096, 15.184], [9.141, 1.008, 23.535], [1.127, 9.756, 21.778], [10.514, 8.005, 22.065], [5.555, 8.128, 19.93], [3.448, 9.528, 16.918], [1.125, 2.757, 21.776], [3.847, 8.933, 18.888], [4.221, 7.022, 17.996], [10.19, 4.265, 19.907], [3.85, 9.763, 21.58], [10.856, 6.117, 17.702], [2.6, 9.756, 23.166], [2.6, 6.254, 23.159], [7.85, 6.255, 23.167], [8.436, 0.473, 18.844], [9.519, 2.425, 19.149], [5.266, 8.008, 22.062], [0.817, 9.677, 19.255], [3.894, 8.008, 23.532], [6.992, 9.844, 19.638], [6.1, 2.904, 19.354], [7.583, 8.521, 18.19], [7.846, 2.755, 23.164], [6.298, 5.907, 13.54], [2.479, 2.302, 18.683], [0.7, 1.375, 16.046], [1.451, 1.007, 23.592], [3.02, 5.216, 16.195], [3.894, 4.505, 23.53], [10.513, 1.006, 22.064], [8.581, 9.909, 16.939], [6.702, 8.009, 23.592], [6.376, 2.755, 21.774], [2.626, 0.218, 19.19], [10.671, 10.102, 17.494], [10.724, 1.069, 19.996], [4.789, 0.822, 16.805], [3.852, 6.257, 21.576], [0.202, 1.935, 10.584], [6.378, 6.257, 21.777], [5.261, 1.005, 22.064], [1.453, 4.508, 23.589], [7.691, 2.94, 18.204], [9.101, 9.756, 21.581], [7.849, 9.756, 23.164], [10.512, 4.506, 22.064], [9.144, 8.006, 23.537], [2.42, 5.927, 17.905], [1.453, 8.003, 23.59], [9.838, 6.178, 19.424], [6.19, 6.545, 18.638], [1.513, 10.281, 15.07], [6.287, 8.398, 14.176], [0.537, 2.524, 17.848], [4.151, 0.065, 14.863], [9.1, 6.256, 21.581], [1.128, 6.255, 21.77], [6.701, 4.506, 23.589], [4.542, 2.303, 18.347], [5.41, 10.146, 18.358], [5.265, 4.506, 22.06], [6.7, 1.005, 23.59], [3.847, 2.751, 21.577], [3.892, 1.007, 23.54], [5.688, 4.803, 19.731], [9.098, 2.759, 21.58], [10.221, 8.091, 19.968], [6.38, 9.757, 21.771], [6.073, -0.085, 14.08], [7.508, 2.414, 15.889], [8.134, 5.927, 18.632], [2.714, 1.764, 16.744], [9.197, 1.299, 16.202], [7.715, 10.045, 12.312], [2.549, 4.284, 18.928], [5.414, 2.463, 15.723], [2.77, 8.101, 14.755], [8.599, 2.213, 12.035], [3.389, 3.343, 14.668], [6.12, 1.094, 20.16], [1.232, 2.489, 14.503], [8.619, 6.878, 13.768], [1.417, 1.35, 12.33], [8.038, 4.404, 12.929], [8.645, 6.235, 16.193], [2.068, 8.036, 18.946], [4.624, 6.681, 15.127], [0.254, 8.474, 13.729]]}, "notes_on_the_results": {"known_limit": "Where our DFT code holds a lanthanide's 4f shell in the core, it uses pslibrary's PAW files with an added f projector. That projector was set by agreement with VASP, so a repeat in VASP isn't wholly independent. "}, "run_times": ["melt and quench of 2 cells with the learned potential PET-MAD, 64 runs (164 atoms): 2,229 to 6,141 s each on 4 vCPUs (AMD EPYC, Intel Xeon).", "r²SCAN relaxation in our DFT code, 128 runs (164 atoms): 141 to 1,591 s each on 16 vCPUs (AMD EPYC, Intel Xeon).", "HSE06 single point in our DFT code, 4 runs (164 atoms): 401 to 1,098 s each on 16 vCPUs (AMD EPYC, Intel Xeon)."]}